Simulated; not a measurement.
{"formula": "Sc3Au2", "space_group": "P4/mbm", "property": "magnetic ground state among collinear orders", "method": {"name": "r²SCAN", "program": "dft", "known_error": "On metals with no moment on V to Ni or in an f shell in our tests, it told rightly whether a magnet has a net moment or is an antiferromagnet in 4 of 7, gave moments to 7 of 18 that have no magnetic order, and made weak magnets' moments several times too large. Its competing phases and elements may have used any of our builds. Put on one zero, their energies agreed within 0.13 meV per atom in nine of ten, but about one magnetic run in fifty ended in another state."}, "notes": ["The moments are spins alone, and a site's is that within a sphere whose radius is about 0.4 of its atom's shortest bond.", "A label such as Sc1 counts that element's sites, in the structure's order.", "The values with spin–orbit coupling rest on a further run, with no atom moved and the spins started along c. All the others leave it out."], "caution": "Some of these results are doubtful; see the notes after them.", "values": {"magnetic_order": "antiferromagnetic", "kind_of_order_is_decided_in_this_method": true, "net_moment_μB_per_formula_unit": 0.0, "site_moments_μB": {"Sc1": [0.29, -0.29]}, "with_spin_orbit": {"sizes_of_spin_moments_μB": {"Sc": {"from": 0.0, "to": 0.29}}}, "without_it_on_the_same_k_points": {"sizes_of_spin_moments_μB": {"Sc": {"from": 0.0, "to": 0.28}}}, "list_of_orders": [{"order": "the ground state's order (spins opposed in all of the Sc1–Sc1 pairs at 5.49 Å)", "energy_meV_per_magnetic_atom": -6.5}, {"order": "parallel spins", "energy_meV_per_magnetic_atom": 0}, {"order": "spins opposed in half of the Sc1–Sc1 pairs at 5.49 Å", "energy_meV_per_magnetic_atom": 0.6}, {"order": "no moments", "energy_meV_per_magnetic_atom": 10.5}]}, "structure": {"cell": {"a": 7.779, "c": 3.444}, "sites": [["Sc", "2a", 0, 0, 0], ["Sc", "4h", 0.1614, 0.6614, 0.5], ["Au", "4g", 0.3632, 0.8632, 0]], "relaxed_in": "r²SCAN", "starting_structure": "a calculated one from the Alexandria database"}, "ground_state": {"method": "r²SCAN", "program": "dft", "energy_above_hull_meV_per_atom": 57}, "notes_on_the_results": {"notes": ["By their coarse meshes of k-points, the list's energies can be several meV off.", "Spins are parallel out to 3.44 Å, and opposed in all of the Sc1–Sc1 pairs at 5.50 Å and in all at 6.49 Å. The spins form alternating (100) layers, 3.9 Å apart. DFT often gives a metal weak moments that the real one lacks, so this one's may not be real.", "This is the lowest state found from nine collinear starts. The list's distances and energies, per magnetic atom, are from rougher runs with fewer k-points, on the structure relaxed from parallel spins. With the two compared states relaxed and with the full k-points, this state lies 8.0 meV per magnetic atom below parallel spins. The atoms that count as magnetic here are 1/3 of the Sc."]}}